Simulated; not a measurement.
{"material": "P-1 HfZrO₄(001) [baddeleyite (001)] on Cmcm CsCuO(100)", "family": "junctions of semiconductors and insulators", "design": {"substrate": "CsCuO", "film": "HfZrO4", "fit": 1}, "method": "One abrupt interface between two stoichiometric slabs in vacuum, at 0 K, with the film strained to the substrate. Indices are on the axes of each space group's standard setting. Each crystal was relaxed beforehand in r²SCAN+rVV10 in VASP. The learned potential PET-MAD ranked its faces and endings, and with D3 chose the arrangement, and but for magnetic metals and some other magnets set the film's thinning and inner displacements and each slab's far face, which DFT holds as they are. r²SCAN+rVV10 in our DFT code (PAW, 480 eV, dipole correction) relaxed up to 6 Å on each side of the interface, and the same atoms of each slab alone, for up to three pairs of endings. The values are those of the pair with the highest work of separation less the cost of its two cuts, which is the potential's less what the bare slabs gain in DFT. Band edges are those of the unstrained bulk crystals in HSE06, plus any spin–orbit shift from r²SCAN in VASP, lined up by the atoms' potentials in each slab's middle, and followed to the interface along any field there.", "check_against_measurements": {"summary": "The valence offsets were compared with published measurements on 103 pairs, whatever face was measured, and the conduction offsets on 40, many of them derived from measured gaps. They were 0.91 and 0.93 eV off (root mean square). Half of the valence offsets were within 0.38 eV, but 19 missed by over 1 eV, and the worst by 3.9 eV. Sorted afterwards, those with a face that is said to be made neutral by a partly filled plane, or with a warning of a field, did no better than predicting no change, and those with a gap of over 6 eV were about 1.2 eV off. The work and the dipole are unchecked. About a fifth of the library was added after this comparison: most of its magnets, ordered alloys and semimetals, every crystal of over 24 atoms, and those with Pr, Nd or a noble gas.", "properties": {"valence offset": {"bar": "missed, with a mean error in a change of 0.92 eV, against a bar of 0.35 and 1.76 for predicting no change", "least_change_taken_as_resolved": "0.95 eV"}, "conduction offset": {"bar": "missed, with a mean error in a change of 0.70 eV, against a bar of 0.35 and 1.42 for predicting no change", "least_change_taken_as_resolved": "0.95 eV"}}}, "warnings": ["HfZrO₄ is a small ordered cell, which stands for a crystal whose mixed atoms are usually disordered. Its gap and band edges may differ from a random one's by a few tenths of an eV.", "Nothing tests how far the two crystals would react in time, or whether this interface could be grown. Other faces, endings or oxygen contents can give very different values."], "caution": "Some of these results are doubtful; see the notes after them.", "substrate": {"formula": "CsCuO", "space_group": "Cmcm", "lattice_lengths_A": [6.007, 10.218, 4.916], "face": "(100)", "cells_in_the_ending": 1, "outer_planes_before_relaxing": "Cs₂Cu₂O₂, Cs₂Cu₂O₂ at 3.0 Å", "on_the_relaxed_bare_face": "each element's outermost atom lies at a depth of 0.0 Å for Cs, 0.1 Å for Cu and 0.1 Å for O", "hse06_gap_eV": 2.19, "r2scan_rvv10_gap_without_spin_orbit_coupling_eV": 1.18, "spin_orbit_coupling_included": true, "bare_ionisation_energy_eV": 3.31, "bare_electron_affinity_eV": 1.12}, "film": {"formula": "HfZrO4", "space_group": "P-1", "lattice_lengths_A": [5.118, 5.194, 5.295], "face": "(001)", "cells_in_the_ending": 1, "outer_planes_before_relaxing": "O, HfO at 0.8 Å, ZrO at 1.5 Å, O₂ at 2.5 Å (the cut goes through a plane of O₂, and leaves it partly filled, with O)", "on_the_relaxed_bare_face": "each element's outermost atom lies at a depth of 0.0 Å for O, 1.0 Å for Hf and 1.2 Å for Zr", "note": "The lattice lengths are the unstrained crystal's, and the bare levels the strained film's.", "hse06_gap_eV": 5.37, "r2scan_rvv10_gap_without_spin_orbit_coupling_eV": 4.29, "spin_orbit_coupling_included": true, "bare_ionisation_energy_eV": 8.4, "bare_electron_affinity_eV": 3.03}, "fit": "2 cells of HfZrO₄(001) on 1 of CsCuO(100), with [100] along [001], in 50.2 Å² and 144 atoms; the film is strained by −1.6% and −4.0% in the plane and +2.3% along its normal", "values": {"valence_offset_eV": -2.38, "conduction_offset_eV": 0.8, "work_of_separation_J_per_m2": 1.14, "shortest_distance_across_A": 2.1, "interface_dipole_eV": 2.71, "alignment": "straddling (type I), with the lower conduction edge in CsCuO and the higher valence edge in CsCuO"}, "standard_errors": {"work_of_separation_J_per_m2": 0.03, "valence_offset_eV": 0.02, "conduction_offset_eV": 0.02, "interface_dipole_eV": 0.04, "shortest_distance_across_A": 0.01}, "definitions": {"valence_offset_eV": "The film's valence edge less the substrate's.", "conduction_offset_eV": "The film's conduction edge less the substrate's.", "work_of_separation_J_per_m2": "The energy to part the interface into two relaxed slabs, with the film still strained.", "shortest_distance_across_A": "The shortest distance between an atom of the substrate and one of the film.", "interface_dipole_eV": "How far joining raises the film's levels against the substrate's, from where a common vacuum level puts them.", "standard_errors": "Rough allowances for tied endings, a field in a slab, charge in r²SCAN's bands or a semimetal's gap on the k-mesh. They aren't statistical, and leave out the method's own error."}, "search": ["the learned potential PET-MAD, with D3's dispersion, relaxed 32 placings of 2 pairs of endings, and has a work of separation of 1.21 J/m² for this one", "CsCuO ends, before relaxing and in one cell of its face, in Cs₂Cu₂O₂, Cs₂Cu₂O₂ at 3.0 Å", "HfZrO₄ ends, before relaxing and in one cell of its face, in O, HfO at 0.8 Å, ZrO at 1.5 Å, O₂ at 2.5 Å (the cut goes through a plane of O₂, and leaves it partly filled, with O)", "HfZrO₄'s indices are on its ordered cell's axes, and its (001) is the (001) face of its parent baddeleyite"], "other_endings": ["in the same DFT with HfZrO₄ ending in O, ZrO at 0.8 Å, HfO at 1.6 Å, O₂ at 2.5 Å (the cut goes through a plane of O₂, and leaves it partly filled, with O), which ranks 0.01 J/m² behind: valence offset −2.34 eV, conduction offset +0.84 eV, dipole +2.63 eV and work of separation 1.09 J/m², with a bare ionisation energy of 8.29 eV for HfZrO₄ and Zr–O nearest across (its joined cell's furthest atom, of O, moved 2.33 Å; less sure, for a rearranged joined cell)", "another pair of endings ties with the first, in this ranking or in the potential's alone, so its values could have come first"], "bonding": "shortest distance across 2.10 Å (Hf–O, the film's atom first); contacts within 1.17 times their covalent radii and 0.7 Å of both atoms' shortest: Hf–O 2.0 per nm² at 2.10 Å, Zr–O 2.0 per nm² at 2.28 Å, O–Cs 10.0 per nm² at 2.80–3.44 Å", "structure": {"cell_A": [[4.916, 0.0, 0.0], [0.0, 10.218, 0.0], [0.0, 0.0, 57.6]], "symbols": "Cs Cs Cu Cu O O Cs Cs Cu Cu O O Cs Cs Cu Cu O O Cs Cs Cu Cu O O Cs Cs Cu Cu O O Cs Cs Cu Cu O O Cs Cs Cu Cu O O Cs Cs Cu Cu O O O O Hf Zr O O O O Zr Hf O O O O Hf Zr O O O O Zr Hf O O O O Hf Zr O O O O Zr Hf O O O O Hf Zr O O O O Zr Hf O O O O Hf Zr O O O O Zr Hf O O O O Hf Zr O O O O Zr Hf O O O O Hf Zr O O O O Zr Hf O O O O Hf Zr O O O O Zr Hf O O", "substrate_atoms": 48, "positions_from_the_learned_potential_A": [[3.69, 8.2, 6.76], [1.23, 2.04, 6.75], [4.91, 5.12, 6.9], [2.45, 5.12, 6.9], [3.68, 3.78, 6.91], [1.22, 6.46, 6.91], [3.69, 3.24, 9.83], [1.24, 6.99, 9.83], [4.92, 0.0, 9.69], [2.46, 0.01, 9.69], [3.68, 8.88, 9.69], [1.23, 1.34, 9.68], [3.69, 8.38, 12.79], [1.23, 1.84, 12.79], [0.0, 5.11, 12.79], [2.46, 5.11, 12.79], [3.69, 3.76, 12.79], [1.23, 6.45, 12.79], [3.69, 3.27, 15.79], [1.23, 6.95, 15.79], [0.0, 0.0, 15.79], [2.46, 0.0, 15.79], [3.69, 8.87, 15.79], [1.23, 1.34, 15.79], [3.69, 8.38, 18.8], [1.23, 1.84, 18.8], [0.0, 5.11, 18.8], [2.46, 5.11, 18.8], [3.69, 3.76, 18.8], [1.23, 6.45, 18.8], [3.69, 3.27, 21.8], [1.23, 6.95, 21.8], [0.0, 0.0, 21.8], [2.46, 0.0, 21.8], [3.69, 8.87, 21.8], [1.23, 1.34, 21.8], [3.43, 8.46, 24.8], [1.26, 1.75, 24.82], [4.83, 5.07, 24.74], [2.37, 5.07, 24.82], [3.61, 3.74, 24.84], [1.15, 6.39, 24.73], [4.3, 3.31, 27.81], [0.61, 7.04, 27.65], [1.21, 0.13, 28.05], [3.64, 10.13, 28.06], [4.88, 10.12, 26.75], [2.42, 0.16, 29.43], [0.04, 10.09, 50.85], [2.28, 2.35, 50.56], [3.76, 1.14, 49.9], [1.13, 3.73, 49.68], [2.58, 10.07, 49.08], [4.52, 2.63, 48.72], [0.02, 0.14, 48.21], [1.88, 2.94, 47.7], [3.51, 9.2, 47.27], [0.75, 1.52, 46.87], [2.36, 0.4, 46.46], [4.14, 2.61, 45.9], [4.66, 10.21, 45.58], [1.48, 2.17, 44.9], [3.17, 1.11, 44.6], [0.35, 3.66, 44.17], [2.05, 9.83, 43.88], [3.72, 2.56, 43.16], [4.29, 0.11, 42.93], [1.04, 3.06, 42.21], [2.74, 9.22, 41.92], [4.84, 1.55, 41.49], [1.61, 0.5, 41.19], [3.31, 2.65, 40.49], [3.87, 0.02, 40.26], [0.65, 2.18, 39.55], [2.34, 1.13, 39.25], [4.44, 3.68, 38.83], [1.22, 9.84, 38.53], [2.89, 2.57, 37.82], [3.46, 0.13, 37.58], [0.21, 3.07, 36.87], [1.92, 9.23, 36.58], [4.01, 1.56, 36.15], [0.78, 0.51, 35.84], [2.51, 2.68, 35.14], [3.06, 0.06, 34.88], [4.79, 2.25, 34.23], [1.52, 1.14, 33.9], [3.64, 3.68, 33.46], [0.46, 9.89, 33.09], [2.12, 2.56, 32.49], [2.7, 0.1, 32.18], [4.44, 2.94, 31.57], [1.24, 9.24, 31.07], [3.22, 1.53, 30.83], [0.03, 0.51, 30.46], [2.16, 3.04, 29.83], [0.04, 4.98, 50.85], [2.28, 7.46, 50.56], [3.76, 6.25, 49.9], [1.13, 8.84, 49.68], [2.58, 4.96, 49.08], [4.52, 7.74, 48.72], [0.02, 5.25, 48.21], [1.88, 8.05, 47.7], [3.51, 4.09, 47.27], [0.75, 6.63, 46.87], [2.36, 5.51, 46.46], [4.14, 7.71, 45.9], [4.66, 5.1, 45.58], [1.48, 7.28, 44.9], [3.17, 6.22, 44.6], [0.35, 8.77, 44.17], [2.05, 4.72, 43.88], [3.72, 7.67, 43.16], [4.29, 5.22, 42.93], [1.04, 8.16, 42.21], [2.74, 4.11, 41.92], [4.84, 6.66, 41.49], [1.61, 5.6, 41.19], [3.31, 7.76, 40.49], [3.87, 5.13, 40.26], [0.65, 7.29, 39.55], [2.34, 6.23, 39.25], [4.44, 8.78, 38.83], [1.22, 4.73, 38.53], [2.89, 7.68, 37.82], [3.46, 5.23, 37.58], [0.21, 8.18, 36.87], [1.92, 4.12, 36.58], [4.01, 6.67, 36.15], [0.78, 5.62, 35.84], [2.52, 7.79, 35.16], [3.03, 5.16, 34.86], [4.8, 7.36, 34.26], [1.53, 6.27, 33.89], [3.7, 8.84, 33.5], [0.29, 4.92, 33.03], [2.26, 7.68, 32.53], [2.6, 5.18, 32.12], [4.6, 8.05, 31.54], [1.06, 4.09, 31.13], [3.42, 6.63, 30.96], [4.8, 5.41, 30.07], [2.17, 7.64, 29.88]], "relaxed_positions_A": [[3.69, 8.2, 6.76], [1.23, 2.04, 6.75], [4.91, 5.12, 6.9], [2.45, 5.12, 6.9], [3.68, 3.78, 6.91], [1.22, 6.46, 6.91], [3.69, 3.24, 9.83], [1.24, 6.99, 9.83], [4.92, 0.0, 9.69], [2.46, 0.01, 9.69], [3.68, 8.88, 9.69], [1.23, 1.34, 9.68], [3.69, 8.38, 12.79], [1.23, 1.84, 12.79], [0.0, 5.11, 12.79], [2.46, 5.11, 12.79], [3.69, 3.76, 12.79], [1.23, 6.45, 12.79], [3.69, 3.27, 15.79], [1.23, 6.95, 15.79], [0.0, 0.0, 15.79], [2.46, 0.0, 15.79], [3.69, 8.87, 15.79], [1.23, 1.34, 15.79], [3.69, 8.38, 18.8], [1.23, 1.84, 18.8], [0.0, 5.11, 18.8], [2.46, 5.11, 18.8], [3.69, 3.76, 18.8], [1.23, 6.45, 18.8], [3.69, 3.27, 21.8], [1.23, 6.95, 21.8], [0.0, 0.0, 21.8], [2.46, 0.0, 21.8], [3.69, 8.87, 21.8], [1.23, 1.34, 21.8], [3.49, 8.46, 24.76], [1.31, 1.72, 24.8], [4.91, 5.07, 24.75], [2.45, 5.07, 24.84], [3.69, 3.74, 24.85], [1.22, 6.4, 24.74], [4.32, 3.27, 27.77], [0.61, 7.06, 27.6], [1.19, 0.1, 28.07], [3.64, 10.14, 28.07], [4.88, 10.12, 26.76], [2.42, 0.15, 29.45], [0.04, 10.09, 50.83], [2.28, 2.36, 50.54], [3.77, 1.14, 49.88], [1.13, 3.74, 49.66], [2.58, 10.08, 49.07], [4.52, 2.64, 48.71], [0.03, 0.15, 48.2], [1.88, 2.94, 47.69], [3.51, 9.2, 47.25], [0.75, 1.53, 46.86], [2.36, 0.41, 46.44], [4.14, 2.61, 45.89], [4.66, 10.21, 45.57], [1.48, 2.18, 44.88], [3.17, 1.12, 44.58], [0.35, 3.67, 44.16], [2.05, 9.84, 43.86], [3.72, 2.56, 43.15], [4.29, 0.12, 42.91], [1.05, 3.06, 42.2], [2.75, 9.23, 41.9], [4.84, 1.56, 41.48], [1.61, 0.5, 41.17], [3.32, 2.66, 40.47], [3.87, 0.03, 40.24], [0.65, 2.19, 39.54], [2.34, 1.13, 39.24], [4.44, 3.68, 38.81], [1.22, 9.85, 38.52], [2.89, 2.57, 37.8], [3.46, 0.13, 37.57], [0.22, 3.07, 36.85], [1.92, 9.24, 36.56], [4.01, 1.57, 36.13], [0.78, 0.51, 35.83], [2.5, 2.68, 35.13], [3.06, 0.06, 34.88], [4.78, 2.24, 34.21], [1.52, 1.14, 33.88], [3.63, 3.69, 33.44], [0.47, 9.86, 33.11], [2.12, 2.56, 32.47], [2.7, 0.11, 32.18], [4.44, 2.96, 31.55], [1.25, 9.24, 31.06], [3.22, 1.53, 30.82], [0.04, 0.53, 30.5], [2.16, 3.06, 29.81], [0.04, 4.98, 50.83], [2.28, 7.47, 50.54], [3.77, 6.25, 49.88], [1.13, 8.85, 49.66], [2.58, 4.97, 49.07], [4.52, 7.75, 48.71], [0.03, 5.26, 48.2], [1.88, 8.05, 47.69], [3.51, 4.1, 47.25], [0.75, 6.64, 46.86], [2.36, 5.52, 46.44], [4.14, 7.72, 45.89], [4.66, 5.11, 45.57], [1.48, 7.28, 44.88], [3.17, 6.23, 44.58], [0.35, 8.78, 44.16], [2.05, 4.73, 43.86], [3.72, 7.67, 43.15], [4.29, 5.23, 42.91], [1.05, 8.17, 42.2], [2.75, 4.12, 41.9], [4.84, 6.67, 41.48], [1.61, 5.61, 41.17], [3.32, 7.77, 40.47], [3.87, 5.14, 40.24], [0.65, 7.3, 39.54], [2.34, 6.24, 39.24], [4.44, 8.79, 38.81], [1.22, 4.74, 38.52], [2.89, 7.68, 37.8], [3.46, 5.24, 37.57], [0.22, 8.18, 36.85], [1.92, 4.13, 36.56], [4.01, 6.68, 36.13], [0.78, 5.62, 35.83], [2.51, 7.79, 35.15], [3.04, 5.16, 34.85], [4.8, 7.35, 34.24], [1.53, 6.27, 33.87], [3.7, 8.84, 33.48], [0.3, 4.92, 33.03], [2.25, 7.68, 32.52], [2.6, 5.18, 32.11], [4.59, 8.06, 31.52], [1.06, 4.1, 31.11], [3.42, 6.64, 30.94], [4.8, 5.42, 30.06], [2.16, 7.62, 29.86]], "largest_force_eV_per_A": 0.055}, "notes_on_the_results": {"warnings": ["In the slab of HfZrO₄, the elements' potentials have shifted from the bulk's by amounts that differ by 0.33 eV, and their mean places its edges.", "HfZrO₄'s bare levels, and so the dipole, are those of its partly filled plane, and may be far from a real surface's. So may the line-up, where the crystals hardly bond.", "The joined cell has rearranged, moving an atom of O in CsCuO by 2.4 Å, and another search could end elsewhere.", "The calculated cell of CsCuO differs in shape from its measured one by over 5%, so the fit and the strains may not be the real crystal's."]}, "run_times": ["structure search with the learned potential PET-MAD and D3 (144 atoms): 363 s on 16 vCPUs (AMD EPYC).", "r²SCAN+rVV10 potentials and edges of a bulk crystal in our DFT code, 2 runs (6 to 12 atoms): 5 to 6 s each on 16 vCPUs (AMD EPYC).", "HSE06 band edges of a bulk crystal in our DFT code, 2 runs (6 to 12 atoms): 8 to 9 s each on 16 vCPUs (AMD EPYC).", "r²SCAN+rVV10 relaxation of a slab in our DFT code, 5 runs (48 to 144 atoms): 68 to 1,597 s each on 16 vCPUs (AMD EPYC, Intel Xeon).", "r²SCAN+rVV10 single point of a slab in our DFT code, 5 runs (48 to 144 atoms): 18 to 350 s each on 16 vCPUs (AMD EPYC, Intel Xeon)."]}